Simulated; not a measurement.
{"formula": "KBa4Bi3O", "space_group": "I4/mcm", "property": "refractive index and optical absorption", "method": {"name": "r²SCAN+rVV10 by independent particles, moved to HSE06's gap, without excitons, local fields, phonons or spin–orbit coupling", "program": "dft", "known_error": "In our tests on 54 crystals with direct gaps over 1.2 eV, it missed the refractive index measured below the gap by 3% on average, while Abbe numbers were about a quarter too high, and absorption near the edge was often only half the measured."}, "notes": ["If p, d or f levels of Bi form a band edge, spin–orbit coupling mixes them, which can brighten a weak or forbidden transition, though not one that parity forbids, and can shrink the spread between polarisations.", "The onsets share the error of HSE06's gap. In our tests on 56 compounds of Tl, Pb or Bi, HSE06 without spin–orbit coupling missed the measured gap by 0.5 eV on average, and was usually too wide.", "Coordinates of k are in the reciprocal axes of the conventional cell.", "The remaining notes are on the crystal's structure and ground state.", "Without spin–orbit coupling, the gap in r²SCAN+rVV10 of a compound of Pb, Bi or Po can be far wider than the real one, as it is in PbTe and Bi₂Te₃.", "With spin–orbit coupling a gap in r²SCAN+rVV10 is usually too narrow, so it needn't be nearer the real one than the gap without."], "caution": "Some of these results are doubtful; see the notes after them.", "values": {"refractive_index_at_long_wavelengths": 2.83, "electronic_permittivity": 8.02, "refractive_index_at_589_nm": 3.79, "refractive_index_at_589_nm_by_polarisation": {"across c": 4.02, "along c": 3.29}, "birefringence_at_long_wavelengths": 0.093, "birefringence_at_589_nm": 0.734, "abbe_number": null, "onset_of_direct_absorption_at_1_per_μm_eV": 1.57, "onset_above_band_gap_eV": 0.23, "onset_of_direct_absorption_at_10_per_μm_eV": 2.16, "direct_absorption_at_589_nm_per_μm": 5.0, "efficiency_of_an_ideal_solar_cell_0.5_μm_thick_by_direct_absorption_percent": 23.7}, "structure": {"cell": {"a": 8.984, "c": 16.712}, "sites": [["K", "4c", 0, 0, 0], ["Ba", "16l", 0.1563, 0.6563, 0.1555], ["Bi", "4a", 0, 0, 0.25], ["Bi", "8h", 0.3794, 0.8794, 0], ["O", "4b", 0, 0.5, 0.25]], "relaxed_in": "r²SCAN+rVV10", "starting_structure": "a measured one from the Crystallography Open Database"}, "ground_state": {"method": "r²SCAN+rVV10", "program": "dft", "energy_above_hull_meV_per_atom": 0, "magnetic_order": "none"}, "notes_on_the_results": {"notes": ["Every transition is moved up by 0.30 eV, which makes the least direct gap 1.43 eV, as in HSE06. The band gap in HSE06 is 1.34 eV, and without phonons nothing is absorbed between the two.", "The transition across r²SCAN+rVV10's least direct gap, at a point near k = (0.25, 0.25, 0), is weak: its Kane energy 2|p|²/m is 0.01 eV, as a mean over polarisations (0.02 across c and 0.00 along c). The first transition at that point whose mean Kane energy is 1 eV or more lies 1.20 eV higher.", "Some polarisation reaches 1 per μm at 1.54 eV, and at 1.73 eV all of them do, a spread of 0.20 eV. By axis, it is first reached at 1.54 eV across c and 1.73 eV along c. In between, the strongest absorption falls back to 1.2 per μm, at 1.73 eV.", "Up to 8 eV, the mean ε₂, smoothed, has a peak of 13 at 2.9 eV.", "Light of 589 nm lies above the direct gap, so the index there is the real part of a complex one, which we haven't tested and which can change fast with the wavelength. The mean index rises by 0.7716 from 656 to 486 nm, for an Abbe number of 3.6, which doesn't count, since the crystal absorbs at or near those wavelengths.", "Sunlight (AM1.5G) offers 35.1 mA/cm² above the band gap of 1.34 eV, of which a film 500 nm thick on a mirror, with no reflection at its front, absorbs 24.9 by direct transitions. With only the radiative loss of a perfect absorber with that gap, a film's efficiency would be 23.7%.", "Spin–orbit coupling, which is left out, narrows the least direct gap by 0.24 eV, and may move the onsets by as much. The absorption at 589 nm could then be much stronger."]}, "run_times": {"this_property": ["HSE06 single point with band energies (18 atoms, 3×3×3 k-mesh, bands at 6 k-points): 38 s on 32 vCPUs (AMD EPYC).", "r²SCAN+rVV10 single point with independent-particle optics (18 atoms, 32 k-points, 154 empty bands): 4.3 min on 16 vCPUs (AMD EPYC).", "r²SCAN+rVV10 single point with independent-particle optics (18 atoms, 32 k-points, 1 k-point for the optics, 71 empty bands): 77 s on 4 vCPUs (AMD EPYC).", "Together these used 95 vCPU-minutes."]}}